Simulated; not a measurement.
{"formula": "Nb3TeI7", "space_group": "P6_3mc", "property": "one free layer's structure and bands, and the energy to peel it off the crystal", "method": {"name": "r²SCAN+rVV10", "program": "dft", "known_error": "In our tests its exfoliation energies lay within the wide scatter of measurements for three crystals and 35% under the one measurement for a fourth, the gaps of 11 monolayers were on average a fifth narrower than tunnelling spectra give on a substrate (which itself narrows them), and the ionisation energies of three dichalcogenides were within 0.15 eV of the usual values on a substrate, so that with the narrow gaps their affinities came out 0.4 to 0.6 eV too large, while wide-gap BN's ionisation energy was 1.5 eV too small."}, "notes": ["The layer is polar, so its ionisation energies and affinities are for its lower face and then its upper one, by the heights in its structure.", "The layer's values leave out spin–orbit coupling, which can narrow a gap by several tenths of an eV, and move its edges, where they have Te or I states.", "The shortest contact between the crystal's layers is Te–I.", "The layer was relaxed with about 14 Å of vacuum between its images, keeping its symmetry, and wasn't tested for distortions or unstable vibrations. Its cell is converged to about 0.3% by its stress, with any steps made between relaxations in fixed cells.", "The space group and the ground state are the bulk crystal's, as are the sizes of the errors in the later notes, though their warnings about the method hold for the layer too."], "caution": "Some of these results are doubtful; see the notes after them.", "structure": {"free_layer": {"layer_group_in_its_standard_setting": "p3m1", "cell": {"a": 7.664, "b": 7.664, "gamma": 120.0}, "columns": ["element", "x", "y", "height_Å"], "atoms": [["Nb", 0.2643, 0.1322, -0.108], ["Nb", 0.8679, 0.1322, -0.108], ["Nb", 0.8679, 0.7357, -0.108], ["Te", 0.0, 0.0, 1.969], ["I", 0.1681, 0.3362, -1.969], ["I", 0.1681, 0.8319, -1.969], ["I", 0.6638, 0.8319, -1.969], ["I", 0.6667, 0.3333, -1.586], ["I", 0.0036, 0.5018, 1.416], ["I", 0.4982, 0.5018, 1.416], ["I", 0.4982, 0.9964, 1.416]], "relaxed_in": "r²SCAN+rVV10"}, "bulk_crystal": {"cell": {"a": 7.664, "c": 13.939}, "sites": [["Nb", "6c", 0.132, 0.868, 0], ["Te", "2a", 0, 0, 0.1482], ["I", "2b", "1/3", "2/3", 0.8937], ["I", "6c", 0.1691, 0.8309, 0.3685], ["I", "6c", 0.4985, 0.5015, 0.6114]], "relaxed_in": "r²SCAN+rVV10", "starting_structure": "a calculated one from the Materials Project"}}, "values": {"exfoliation_energy_meV_per_Å2": 18.0, "exfoliation_energy_meV_per_atom": 83, "layer_band_gap_eV": 0.8, "layer_gap_is_direct": true, "layer_valence_top_at": "Γ", "layer_conduction_bottom_at": "Γ", "layer_ionisation_energy_eV": [4.95, 5.61], "layer_electron_affinity_eV": [4.15, 4.81], "layer_step_in_vacuum_level_eV": 0.66, "layer_magnetic_order": "none", "layer_thickness_between_outermost_nuclei_Å": 3.94, "layer_strain_when_freed_percent": 0.0, "layer_spacing_in_the_crystal_Å": 6.97, "shortest_contact_between_layers_Å": 3.8}, "ground_state": {"method": "r²SCAN+rVV10", "program": "dft", "energy_above_hull_meV_per_atom": 0, "magnetic_order": "none"}, "notes_on_the_results": {"notes": ["Where the edges lie is less sure than the gap, since other valleys may come close.", "The layer's gap in HSE06 isn't given, since that is set up only for a layer with a gap of its own whose two faces' vacuum levels differ by under 0.5 eV.", "In the DFT code's r²SCAN+rVV10, with no dipole correction, the layer's gap is 0.74 eV with spin–orbit coupling and 0.80 eV without. Without the dipole correction, the field of the layer's images can move both these results, so neither can be set against the 0.80 eV that it has with that correction.", "The gap with spin–orbit coupling isn't given as a value, since its run lacks a dipole correction.", "The remaining notes are on the crystal's structure and ground state.", "The ground state's band edges weren't searched for again with spin–orbit coupling, so its gap with that may be too wide.", "At its size, the gap in r²SCAN+rVV10 is typically 20 to 40% too narrow, by our tests, and can be under half the real one."]}, "run_times": {"this_property": ["r²SCAN+rVV10 single point, 4 runs: from 25 s (11 atoms, 16 k-points, cell with vacuum) to 47 s (22 atoms, 48 k-points) on 4 vCPUs (Intel Xeon), summing to 2.2 min.", "r²SCAN+rVV10 single point, 8 runs (22 atoms, 48 k-points): 12 to 31 s each on 16 vCPUs, summing to 3.0 min.", "r²SCAN+rVV10 relaxation in a fixed cell (11 atoms, 16 k-points, cell with vacuum, 5 steps): 12 s on 16 vCPUs (AMD EPYC).", "r²SCAN+rVV10 single point with band energies, 4 runs (11 atoms, 16 k-points, cell with vacuum): from 13 s (bands at 33 k-points) to 21 s (bands at 18 k-points) on 16 vCPUs, summing to 60 s.", "r²SCAN+rVV10+SOC single point with band energies (11 atoms, 36 k-points, bands at 9 k-points, cell with vacuum): 27 s on 16 vCPUs (AMD EPYC).", "Together these used 83 vCPU-minutes."]}}